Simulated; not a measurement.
{"formula": "AgPuBr4", "space_group": "C2/m", "property": "relaxed structure and formation energy", "method": {"name": "r²SCAN+rVV10", "program": "dft", "known_error": "On compounds of Pa to Cm in our tests, with or without rVV10, it missed over 50 measured formation enthalpies by 0.07 to 0.08 eV per atom and 147 volumes by 2.2% on average."}, "notes": ["A learned potential took the relaxation's first steps, and DFT finished it. No distortion of lower symmetry was looked for, except any that an order of spins or orbitals brings, so the crystal may be unstable against one.", "The values with spin–orbit coupling rest on a further run, with no atom moved and the spins started along c. All the others leave it out. With Pa to Cm we haven't tested the coupling's effect on the formation energy against measurement, and it can differ much between functionals and between programs.", "The hull is built from a list of measured and predicted phases of these elements, in the same method. Most of those were relaxed by a learned potential and then loosely by DFT, which in a few left the potential's cell as it was.", "In our tests the cohesive energies of 22 transition metals missed by 0.4 eV per atom on average, and a compound carries its elements' errors in proportion.", "In our tests the cohesive energies of Th to Cm missed by up to 1 eV per atom.", "The density takes Pu's mass number as 244.", "A label such as Br1 counts that element's sites, in the structure's order.", "The formation energy is relative to fcc Ag, distorted δ-Pu (not its usual form, antiferromagnetic in r²SCAN+rVV10, unlike the real metal) and solid Br₂.", "Our list of phases has no other structure of this formula, so none was compared.", "A partly filled 5f shell has several states in r²SCAN, and a calculation can end in one that is up to 0.1 eV per atom above the lowest, with another gap and another ranking of the magnetic orders.", "The moments on plutonium are the spins alone, without the orbital moment, which opposes the spin and is usually as large or larger. The real moments on plutonium, and their order, may be quite different, or they may vanish. With five 5f electrons plutonium's real moment is about 1 μB at most, and with six it is zero, so a larger spin here doesn't mean a larger real moment.", "Plutonium has no stable isotope, so this crystal is radioactive.", "Its gap is called direct or indirect in the zone of the magnetic cell, which is twice as large as the crystal's primitive cell and folds its bands. r²SCAN puts the filled 5f levels of plutonium too high and the empty ones too low, so the real gap may be much wider than r²SCAN's, as it was by 1.5 to 2 eV in our tests of three dioxides.", "With spin–orbit coupling a gap in r²SCAN+rVV10 is usually too narrow, so it needn't be nearer the real one than the gap without.", "r²SCAN+rVV10 can choose the wrong magnetic order, or give one to a crystal that really has none."], "structure": {"cell": {"a": 14.168, "b": 4.269, "c": 6.853, "beta": 116.26}, "sites": [["Ag", "2a", 0, 0, 0], ["Pu", "2d", 0, 0.5, 0.5], ["Br", "4i", 0.1335, 0, 0.4763], ["Br", "4i", 0.3764, 0, 0.0435]], "relaxed_in": "r²SCAN+rVV10", "before_relaxation": {"source": "a calculated one from the Alexandria database", "space_group": "C2/m", "cell": {"a": 15.318, "b": 4.249, "c": 7.194, "beta": 116.19}, "sites": [["Ag", "2a", 0, 0, 0], ["Pu", "2d", 0, 0.5, 0.5], ["Br", "4i", 0.1245, 0, 0.4798], ["Br", "4i", 0.3901, 0, 0.0605]]}}, "values": {"formation_energy_eV_per_atom": -1.39, "energy_above_hull_meV_per_atom": 46, "cohesive_energy_eV_per_atom": 3.52, "band_gap_eV": 1.02, "gap_is_direct": true, "least_direct_gap_eV": 1.02, "density_g_per_cm3": 6.0, "volume_Å3_per_atom": 30.98, "magnetic_order": "antiferromagnetic", "kind_of_order_is_decided_in_this_method": true, "net_moment_μB_per_formula_unit": 0.0, "formation_energy_with_spin_orbit_eV_per_atom": -1.369, "band_gap_with_spin_orbit_eV": 0.85, "dimensions_of_bonding": 2, "is_polar": false, "nearest_neighbours_Å": {"Pu–Br": 2.83, "Ag–Br": 2.86}, "neighbours": {"Ag": "6 Br (4 at 2.86 and 2 at 2.96 Å) [AgBr₆ octahedron, angles 83 to 97°]", "Pu": "6 Br (2 at 2.83 and 4 at 2.90 Å) [PuBr₆ octahedron, angles 85 to 95°]", "Br1": "2 Pu at 2.90 Å and 1 Ag at 2.96 Å", "Br2": "1 Pu at 2.83 Å and 2 Ag at 2.86 Å"}, "lowest_mixture_of_other_formulas": [{"formula": "PuBr3", "space_group": "C2/m", "share_of_atoms": 0.667, "formation_energy_eV_per_atom": -1.936, "structure_is_from": "the Materials Project"}, {"formula": "AgBr", "space_group": "Fm-3m", "share_of_atoms": 0.333, "formation_energy_eV_per_atom": -0.436, "structure_is_from": "the Materials Project"}], "energy_above_that_mixture_meV_per_atom": 46}, "notes_on_the_results": {"notes": ["Through its 6 Br, Ag shares edges with 2 Ag and 4 Pu. Through its 6 Br, Pu shares edges with 4 Ag and 2 Pu.", "The strongest bonds, judged by their lengths, form layers, and the shortest contact between those is Br–Br at 3.82 Å."]}, "run_times": {"relaxation_and_ground_state": ["The learned potential PET-OMat, first guess at the structure, which DFT may not use (6 atoms): 8 s on 4 vCPUs (AMD EPYC).", "r²SCAN+rVV10 single point, 7 runs (6 atoms, spin-polarised): from 49 s (120 k-points, light settings) to 72 s (48 k-points) on 4 vCPUs (Intel Xeon), summing to 6.6 min.", "r²SCAN+rVV10 single point, 9 runs (spin-polarised): from 10 s to 38 s (both of those: 12 atoms, 64 k-points, light settings) on 16 vCPUs, summing to 2.9 min.", "r²SCAN+rVV10 relaxation, 3 runs (6 atoms, spin-polarised): from 30 s (120 k-points, 2 steps) to 3.2 min (80 k-points, 13 steps) on 16 vCPUs (Intel Xeon), summing to 4.6 min.", "r²SCAN+rVV10 relaxation (12 atoms, 96 k-points, spin-polarised, 5 steps): 9.0 min on 32 vCPUs (Intel Xeon).", "r²SCAN+rVV10 relaxation, with its SCF unconverged (12 atoms, 96 k-points, spin-polarised, 1 step): 4.2 min on 16 vCPUs (Intel Xeon).", "r²SCAN+rVV10 single point with band energies, 3 runs (12 atoms, spin-polarised): from 2.5 min (3×3×3 k-mesh, bands at 11 k-points) to 5.1 min (96 k-points, bands at 124 k-points) on 16 vCPUs (Intel Xeon), summing to 12 min.", "r²SCAN+rVV10+SOC single point with band energies, 2 runs (12 atoms, 3×3×3 k-mesh): 7.0 min (bands at 11 k-points) and 19 min (with a search for the band edges over many further k-points) on 16 vCPUs (Intel Xeon).", "Together these used 18 vCPU-hours."]}}